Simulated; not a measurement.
{"formula": "La2OSeCl2", "space_group": "Pmc2_1", "property": "band gap", "method": {"name": "HSE06, without phonons or spin–orbit coupling, but for the values that name the coupling", "program": "dft", "known_error": "In our tests on 150 semiconductors to which it gave 1 to 4 eV, HSE06 missed the measured gap by 0.3 eV on average, and was up to about 1 eV too narrow in ionic ones."}, "notes": ["Coordinates of k are in the reciprocal axes of the conventional cell."], "values": {"band_gap_eV": 2.85, "gap_type": "direct", "valence_top_at": "zone-boundary point k = (0, 0.5, 0)", "conduction_bottom_at": "zone-boundary point k = (0, 0.5, 0)", "least_direct_gap_eV": 2.85, "band_gap_with_spin_orbit_eV": 2.83}, "structure": {"cell": {"a": 4.246, "b": 9.159, "c": 7.363}, "sites": [["La", "2a", 0, 0.1533, 0], ["La", "2b", 0.5, 0.2811, 0.4156], ["O", "2a", 0, 0.2336, 0.2916], ["Se", "2b", 0.5, 0.034, 0.7024], ["Cl", "2a", 0, 0.3623, 0.6868], ["Cl", "2b", 0.5, 0.3741, 0.0305]], "relaxed_in": "r²SCAN", "starting_structure": "a calculated one from the Alexandria database"}, "ground_state": {"method": "r²SCAN", "program": "dft", "energy_above_hull_meV_per_atom": 80, "band_gap_eV": 2.37, "magnetic_order": "none"}, "notes_on_the_results": {"notes": ["The valence bands are as high at Γ, to within 0.01 eV.", "The gap with spin–orbit coupling is HSE06's, less the 0.02 eV that the coupling takes from the gap in r²SCAN on this structure."]}, "run_times": {"this_property": ["HSE06 single point (12 atoms, 32 k-points): 45 s on 16 vCPUs (Intel Xeon).", "r²SCAN+SOC single point with band energies (12 atoms, 36 k-points, with a search for the band edges over many further k-points): 2.2 min on 16 vCPUs (Intel Xeon).", "Together these used 48 vCPU-minutes.", "Of these, the runs added for a study of the band edges with spin–orbit coupling (methods run: r²SCAN+SOC) used 36 vCPU-minutes.", "A calculation may also rest on runs that weren't added for it."]}}